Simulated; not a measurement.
{"formula": "YScO3", "space_group": "Pnma", "property": "point defect", "of": {"defect": "Sc on Y's site"}, "method": {"name": "r²SCAN supercell at one k-point, searched from several starting structures in PBEsol, relaxed in VASP, given its energies by single points in our DFT code, corrected for its size, and set against HSE06's band edges", "program": "VASP 6.6.1 for the supercells' structures, with our DFT code for their energies, our DFT code for the band edges and the permittivity, and pydefect 0.10.1 for the correction", "known_error": "This sort of defect wasn't checked systematically, but donors' levels deeper than 0.1 eV were 0.4 eV from measured ones on average, and anion vacancies' 0.6 eV; formation energies were 0.5 eV off for Schottky and Frenkel pairs, nearly all in halides, and a like calculation of neutral oxygen vacancies was 0.8 eV off. All those tests but the oxygen vacancies' had VASP's energies for the supercells, and not our DFT code's. The cells weren't relaxed again in our DFT code, which would usually change the energies only slightly. A capture's relaxation and emission peak are more sensitive to that."}, "notes": ["Charges from +2 to −2 were calculated, in a supercell of 80 atoms whose images lie 10.8 Å apart. There, at one mean-value k-point, away from Γ, VASP relaxed 17 defect structures with PBEsol, and then, with r²SCAN, the best at each charge that the defect held. A relaxation stops, often at its first step in the second functional, once it is predicted to gain under 4 meV more in the first or 8 meV in the second, and that gain is counted. One that runs out of steps may have up to 50 meV left. The size correction (after Kumagai and Oba) uses a static permittivity of 21 to 34 by axis.", "Where Sc has a partly filled d or f shell, its levels are less sure, since r²SCAN misplaces such a shell.", "The remaining notes are on the crystal's structure and ground state.", "The gap in r²SCAN is typically 20 to 30% too narrow, by our tests."], "caution": "Some of these results are doubtful; see the notes after them.", "structure": {"cell": {"a": 5.712, "b": 7.911, "c": 5.421}, "sites": [["Y", "4c", 0.0631, 0.25, 0.4803], ["Sc", "4a", 0, 0, 0], ["O", "4c", 0.4433, 0.25, 0.6292], ["O", "8d", 0.1939, 0.5677, 0.691]], "relaxed_in": "r²SCAN", "starting_structure": "a calculated one from the Materials Project"}, "values": {"host_band_gap_eV": 6.33, "stable_charges": [0, -1, -2], "further_charges_may_be_stable": true, "transition_levels": [{"charges": "0/-1", "above_valence_band_eV": 5.43, "below_conduction_band_eV": 0.9}, {"charges": "-1/-2", "above_valence_band_eV": 5.77, "below_conduction_band_eV": 0.56}], "formation_energy_with_fermi_level_at_valence_band_top_eV": {"0": 0.64, "-1": 6.07, "-2": 11.84}, "formation_energy_with_fermi_level_in_mid_gap_eV": 0.64, "growth_for_these_energies": {"favours_the_defect": "most", "chemical_potentials_from_elements_at_0_K_eV": {"Sc": -7.99, "Y": -8.04}, "in_equilibrium_with": ["the phases into which the crystal would decompose, in its place", "solid Sc₂O₃ from the Materials Project"]}, "unpaired_electrons": {"0": 0, "-1": 1, "-2": 0}, "capture_of_a_carrier": {"charge_before": -1, "captures": "hole", "zero_phonon_line_eV": 5.43, "relaxation_energy_eV": 1.06, "mean_phonon_energy_meV": 57, "huang_rhys_factor": null, "classical_barrier_to_nonradiative_capture_eV": 4.53, "emission_peak_if_radiative_eV": 4.38, "emission_width_at_300_K_eV": 0.65}}, "ground_state": {"method": "r²SCAN", "program": "our DFT code", "energy_above_hull_meV_per_atom": 15, "magnetic_order": "none"}, "notes_on_the_results": {"notes": ["Aligned by the mean electrostatic potential, HSE06's valence-band top lies 0.71 eV below r²SCAN's, and its conduction-band bottom 0.54 eV above r²SCAN's, whose gap is 5.08 eV with the supercell's settings. Unless it is said below, a deep level stays put while those edges move, so its depth changes by that edge's shift.", "The formation energies and levels are from single points in our DFT code with r²SCAN, at the same k-point, on the structures that VASP relaxed: the perfect cell's and the defect's at charges of +2, 0, −1 and −2, and also as the trapped hole distorts it. The elements' energies are our DFT code's too, as the chemical potentials are. The structures, the spins, the orbitals that decide which states count and the relaxation that follows a capture are VASP's. So are r²SCAN's own gap and band edges above, and the energy by which the perfect crystal traps a carrier, which therefore compares only roughly with the energies here.", "The charges' crossing (+2/0) lies 0.60 eV above the valence-band top.", "At a charge of 0, it has 6 O at 2.06 to 2.60 Å, where Y had 6 O at 2.22 to 2.54 Å. At a charge of −1, with one unpaired electron and 58% of the atoms' spin on one Sc, it has 6 O at 2.08 to 2.72 Å, where Y had 6 O at 2.22 to 2.54 Å, and lies 0.3 Å off the site. At a charge of +2, it has 6 O at 2.06 to 2.23 Å, where Y had 6 O at 2.22 to 2.54 Å, and lies 0.4 Å off the site, and 2 O atoms have moved 0.7 to 0.9 Å off their sites. At a charge of −2, it has 5 O at 2.10 to 2.51 Å, where Y had 6 O at 2.22 to 2.54 Å, and lies 0.3 Å off the site, and one O atom has moved 0.8 Å away from the defect's site. At a charge of +1 the defect has the localised hole. 64% of its orbital is on one O, with 16% on another O nearby. The first O's 3 bonds to Sc, of 2.06 to 2.17 Å, lengthen by 0.12 Å, and its bond to Y, of 2.37 Å, lengthens by 0.22 Å.", "These energies put the crystal 15 meV per atom above its competing phases of other formulas, which is within the functional's error, so it is taken as level with them, which narrows the chemical potentials' range or fixes them.", "At a charge of −1 the defect can capture a hole from the valence-band top, which frees 5.43 eV. The atoms then move, by 6.2 amu^½ Å in mass-weighted distance, and give 1.06 eV to phonons, so the emission peaks at 4.38 eV. Of that relaxation, 0.37 eV is the correction for the cell's size, mostly for the ions' polarisation beyond it. The motion and its forces are only those within the cell. By the forces that set off that motion, the phonons' mean energy is 57 meV, and so the Huang–Rhys factor is 18. That makes the band 0.58 eV wide at half its height in the cold, and 0.65 eV at 300 K. The two states' parabolas cross 4.5 eV up, which is the classical barrier to capture without light. Any error in HSE06's gap passes into these energies. Stiff modes rule the phonons' mean energy, and far softer ones the atoms' motion, so that Huang–Rhys factor can't be trusted. The hole is taken from its band's edge, though by this method it first traps itself in this crystal, by 0.47 eV, which would lower the zero-phonon line by as much. In our tests in GaN, this method's emission peaks were 0.15 to 0.9 eV too low.", "A hole traps itself beside it by 0.60 eV, and in the perfect crystal by 0.47 eV, both by VASP, so the defect hardly binds it, and the energy and levels at a charge of +1 aren't counted. Whether a charge more positive than 0 is stable isn't known, since that turns on an energy that this method can't give.", "These numbers aren't settled, and are only for information. With the Fermi level at the valence-band top, the formation energy came out at −0.57 eV at a charge of +2 and 0.03 eV at +1. A localised carrier's energy is from an orbital of the distorted cell without it, and moves with its band edge from r²SCAN to HSE06. Counted from the valence-band top, the runs put the level (+2/+1) at 0.59 eV and the level (+1/0) at 0.61 eV.", "O₂ is taken as no richer than at 1000 K and 1 bar, and all else is at 0 K. With the Fermi level less than 0.41 eV below the conduction-band bottom its energy is below zero, so it would form until it had pushed the Fermi level back.", "By this method, the last electron at a charge of −2 is bound hardly more deeply, if at all, than one that traps itself in the perfect crystal, which gains 0.47 eV with its self-interaction avoided. So it may belong or pass to the host, and that charge may not be stable. An electron that might trap itself beside it wasn't sought. This Sc has no valence electron left to give once the defect's charge is 0, so at +2 the further holes are on the host's atoms, some of which may have formed a new bond. Only the nearest neighbours are listed, so longer bonds may be left out. HSE06 often makes so wide a gap too narrow, by a few tenths of an eV or, in the widest, by over 2 eV, so levels may lie further from one edge or both than is given, and one just inside the true gap may be missed. The edges' error also passes into the formation energies of charged states, and of those with a shallow or localised carrier."]}, "run_times": {"this_property": ["Our DFT code, r²SCAN single point, 7 runs: from 6 s (20 atoms, 36 k-points) to 2.0 min (80 atoms, 1 k-point, spin-polarised, charged cell) on 4 vCPUs, summing to 6.8 min.", "Our DFT code, HSE06 single point with band energies (20 atoms, 24 k-points, bands at 1 k-point): 37 s on 16 vCPUs (AMD EPYC).", "Our DFT code, r²SCAN single point with band energies, 2 runs (20 atoms, 90 k-points): 14 s (bands at 4 k-points) and 33 s (bands at 14 k-points) on 4 vCPUs.", "Our DFT code, r²SCAN DFPT Γ-point phonons, permittivity and Born charges with their ground state (20 atoms, 36 k-points, further k-points of its own for the field's response): 38 s on 16 vCPUs (AMD EPYC).", "pydefect, finite-size charge corrections, 29 runs: 1 to 4 s each on 4 vCPUs (AMD EPYC), summing to 74 s.", "Its runs, timed or not, include those on the perfect crystal, and any on an element, but not those behind its hull of competing phases."]}}